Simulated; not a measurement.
{"formula": "NiPt", "space_group": "Cmmm", "property": "electric field gradients and quadrupole couplings", "method": {"name": "r²SCAN", "program": "our DFT code", "known_error": "These runs use our DFT code's usual PAW data, as the ground state did."}, "notes": ["The gradients are for atoms at rest. Vzz is the tensor's principal value of largest size. A coupling is the size of eQVzz/h, for the isotope's tabulated quadrupole moment Q (Stone, IAEA, INDC(NDS)-0833, 2021). A site's number counts its element's sites in the structure's order.", "Spin–orbit coupling is left out, which can move the gradients at and beside Pt. In our tests it moved some heavy elements' by next to nothing, and Bi's in Bi₂Se₃ by over half.", "The gradients are those of the magnetic state, whose order, uneven filling of the orbitals or slight distortion can give a site a gradient or an asymmetry that the structure's symmetry forbids. Where it makes a site's atoms differ, the largest is given. An NQR line leaves out the hyperfine field of that order, which would split it.", "The remaining notes are on the crystal's structure and ground state.", "r²SCAN can give a metal moments that are too large, or that the real one lacks, and can choose the wrong order."], "caution": "Some of these results are doubtful; see the notes after them.", "values": {"sites": {"Ni1": {"Vzz_1e21_V_per_m2": -2.2, "asymmetry": 0.74, "isotope": "61Ni", "quadrupole_coupling_size_MHz": 8.6, "highest_NQR_line_MHz": 4.67}, "Ni2": {"Vzz_1e21_V_per_m2": -2.73, "asymmetry": 0.17, "isotope": "61Ni", "quadrupole_coupling_size_MHz": 10.7, "highest_NQR_line_MHz": 5.38}, "Pt1": {"Vzz_1e21_V_per_m2": 5.35, "asymmetry": 0.4, "Vzz_axis": "at 46° to its shortest bond (to Ni)"}, "Pt2": {"Vzz_1e21_V_per_m2": 1.39, "asymmetry": 0.49, "Vzz_axis": "along a"}}}, "structure": {"cell": {"a": 7.452, "b": 10.582, "c": 2.696}, "sites": [["Ni", "4g", 0.2367, 0, 0], ["Ni", "4j", 0, 0.116, 0.5], ["Pt", "4e", 0.25, 0.25, 0], ["Pt", "4j", 0, 0.3771, 0.5]], "relaxed_in": "r²SCAN", "starting_structure": "a calculated one from the Alexandria database"}, "ground_state": {"method": "r²SCAN", "program": "our DFT code", "energy_above_hull_meV_per_atom": 105, "magnetic_order": "ferromagnetic"}, "notes_on_the_results": {"notes": ["At Pt2, a coarser mesh of k-points changes the gradient by 8%.", "The gradient at Pt1 and Pt2 is what is left of large parts that cancel.", "The gradient at Ni1 and Ni2 is less sure than the known error says. In our repeats of gradients over 0.3 × 10²¹ V/m² that passed our other checks, our DFT code's and VASP's sizes differed by over a quarter at 17 of 48 sites of Ni, against 4% of the sites of most other elements.", "At Ni1 and Ni2, a coarser mesh of k-points may change the gradient by up to a quarter, or by 0.04 × 10²¹ V/m² where it is small.", "We haven't compared a gradient at Pt1 and Pt2 with measurement, so the known error doesn't cover it.", "The remaining notes are on the crystal's structure and ground state.", "The crystal lies 105 meV per atom above another structure of this formula, one from the Materials Project in space group P4/mmm."]}, "run_times": {"this_property": ["Our DFT code, r²SCAN single point with electric field gradients (8 atoms, 3,630 k-points, spin-polarised): 3.0 min on 16 vCPUs (Intel Xeon).", "Our DFT code, r²SCAN single point with electric field gradients on a coarser k-mesh as a check (8 atoms, 1,728 k-points, spin-polarised): 88 s on 16 vCPUs (Intel Xeon).", "Together these used 71 vCPU-minutes."]}}